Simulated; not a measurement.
{"formula": "NdOs2", "space_group": "P6_3/mmc", "property": "optical response and colour of a metal", "method": {"name": "r²SCAN", "program": "our DFT code", "known_error": "In our tests on 21 metals, its reflectance near 633 nm missed the measured one by 4 percentage points in the median, but by 19 to 28 in copper, TiN and AuAl₂, and in an earlier test by 38 in VN."}, "notes": ["The spectrum is that of independent particles, without local fields or spin–orbit coupling. The free electrons' damping isn't calculated, but taken as 0.1 eV. The transitions between bands are smeared by 0.1 eV, and their lifetimes, which would smooth peaks and dips, are left out.", "A reflectance is a flat surface's at normal incidence, and the colour is that of its mirror reflection in daylight. They and ε are means over polarisations. The film is free-standing and has that mean ε, and the sunlight is AM1.5G. The sphere is far smaller than the wavelength, and a value for a range is a mean over photon energy.", "The 4f electrons of Nd are held in the core, so every transition from or to them is missing.", "The lowest plasmon is taken as the first energy at which ε₁ rises through zero with an ε₂ under 2, or under 5 if that zero is sharp. The strongest peak of energy loss can lie far higher. Over 8 eV ε₁ often grazes zero, so the plasmon can be many eV wide, and another zero could have counted. Its energy hasn't been tested against measurement.", "The remaining notes are on the crystal's structure and ground state.", "Nd is calculated as trivalent, with its 4f electrons held in the core, so their moment and levels are left out. Its PAW file is pslibrary's, regenerated with an added f projector that was set by agreement with VASP.", "The ground state's values with spin–orbit coupling are our DFT code's without it, plus the changes that VASP finds in r²SCAN, since our DFT code can't add it with our PAW files that hold 4f electrons in the core."], "caution": "The crystal's structure or ground state is in some doubt; see the notes after the results.", "values": {"unscreened_plasma_energy_of_free_electrons_eV": 3.94, "least_unscreened_plasma_energy_over_polarisations_eV": 3.87, "polarisation_of_plasmon_and_onset": "none, as they are those of the mean ε", "lowest_plasmon_eV": 14.93, "interband_onset_eV": null, "reflectance_percent": {"450 nm": 58, "550 nm": 60, "633 nm": 65, "650 nm": 64}, "permittivity_at_633_nm": {"ε1": -4.6, "ε2": 35}, "interband_ε2": {"0.5 eV": 66, "0.75 eV": 67, "1 eV": 52, "1.25 eV": 42, "1.5 eV": 40, "2 eV": 34, "3 eV": 21, "5 eV": 9.8}, "plasmonic_quality_−ε1/ε2_at_633_nm": 0.13, "colour_CIELAB": {"L*": 83, "a*": 2, "b*": 3, "C*": 3}, "sunlight_absorbed_by_an_opaque_piece_percent": 36, "daylight_through_a_10_nm_film_percent": 15, "width_of_hyperbolic_range_eV": 0.0, "absorption_of_a_small_sphere_in_water_um2_per_um3": {"400 to 700 nm": 11, "700 to 1350 nm": 3.3}, "mean_interband_ε2_from_800_to_2500_nm": 53}, "structure": {"cell": {"a": 5.327, "c": 9.146}, "sites": [["Nd", "4f", "1/3", "2/3", 0.0648], ["Os", "2a", 0, 0, 0], ["Os", "6h", 0.8305, 0.661, 0.25]], "relaxed_in": "r²SCAN", "starting_structure": "a calculated one from the Materials Project"}, "ground_state": {"method": "r²SCAN", "program": "our DFT code", "energy_above_hull_meV_per_atom": 0, "magnetic_order_without_4f_moments": "none"}, "notes_on_the_results": {"notes": ["The free electrons' plasma energy is 3.94 eV (4.0 across c and 3.9 along c). The mean ε₁ first rises through zero at 0.59 eV, but with an ε₂ of 71 that is too damped to count as a plasmon. The lowest zero that is sharp, or has little loss, is the plasmon at 14.93 eV.", "The mean ε₂ of the transitions between bands is already over 1 at 0.3 eV, the lowest energy that is looked at, so no onset is given. A clear window, in which it stays under 1 just above the plasmon, is looked for only where the plasmon lies under 5 eV.", "The absorption of a small sphere of it in water has no strong, clear peak between 0.5 and 5 eV, but rises to 54 μm² per μm³ by 5 eV. The sphere's plasmon needs ε₁ near −3.5 and a small ε₂.", "From 0.73 eV to 1.14 eV, ε₁ is negative for one polarisation and positive for another, and that is the widest of several such stretches. But to count as hyperbolic it has to be larger in size than ε₂ in both, and no such range is 0.05 eV wide. Within that stretch it comes nearest at 0.92 eV, where ε is −6.3 + 59i across c and 9.1 + 57i along c.", "The remaining notes are on the crystal's structure and ground state.", "Learned potentials relaxed some other structures of this formula and put them higher, and DFT didn't calculate them, so one may still be lower."]}, "run_times": {"this_property": ["Our DFT code, r²SCAN single point with independent-particle optics (12 atoms, 320 k-points, 126 empty bands): 24 min on 4 vCPUs (AMD EPYC)."]}}